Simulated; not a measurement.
{"formula": "La2Pd3Ga2", "space_group": "Cmcm", "property": "optical response and colour of a metal", "method": {"name": "r²SCAN", "program": "dft", "known_error": "In our tests on 21 metals, its reflectance near 633 nm missed the measured one by 4 percentage points in the median, but by 19 to 28 in copper, TiN and AuAl₂, and in an earlier test by 38 in VN."}, "notes": ["The spectrum is that of independent particles, without local fields or spin–orbit coupling. The free electrons' damping isn't calculated, but taken as 0.1 eV. The transitions between bands are smeared by 0.1 eV, and their lifetimes, which would smooth peaks and dips, are left out.", "A reflectance is a flat surface's at normal incidence, and the colour is that of its mirror reflection in daylight. They and ε are means over polarisations. The film is free-standing and has that mean ε, and the sunlight is AM1.5G. The sphere is far smaller than the wavelength, and a value for a range is a mean over photon energy.", "r²SCAN misplaces the f levels of La, so the transitions from or to them are unreliable.", "The lowest plasmon is taken as the first energy at which ε₁ rises through zero with an ε₂ under 2, or under 5 if that zero is sharp. The strongest peak of energy loss can lie far higher. Over 8 eV ε₁ often grazes zero, so the plasmon can be many eV wide, and another zero could have counted. Its energy hasn't been tested against measurement."], "values": {"unscreened_plasma_energy_of_free_electrons_eV": 2.91, "least_unscreened_plasma_energy_over_polarisations_eV": 2.42, "polarisation_of_plasmon_and_onset": "along a", "lowest_plasmon_eV": 12.55, "interband_onset_eV": null, "reflectance_percent": {"450 nm": 47, "550 nm": 48, "633 nm": 52, "650 nm": 54}, "permittivity_at_633_nm": {"ε1": -2.1, "ε2": 15}, "interband_ε2": {"0.5 eV": 83, "0.75 eV": 49, "1 eV": 36, "1.25 eV": 27, "1.5 eV": 22, "2 eV": 15, "3 eV": 14, "5 eV": 6.8}, "plasmonic_quality_−ε1/ε2_at_633_nm": 0.14, "colour_CIELAB": {"L*": 75, "a*": 3, "b*": 2, "C*": 3}, "sunlight_absorbed_by_an_opaque_piece_percent": 43, "daylight_through_a_10_nm_film_percent": 30, "width_of_hyperbolic_range_eV": 0.0, "absorption_of_a_small_sphere_in_water_um2_per_um3": {"400 to 700 nm": 17, "700 to 1350 nm": 5.8}, "mean_interband_ε2_from_800_to_2500_nm": 39}, "structure": {"cell": {"a": 4.203, "b": 19.343, "c": 7.3}, "sites": [["La", "4c", 0, 0.0627, 0.25], ["La", "4c", 0, 0.8499, 0.25], ["Pd", "4c", 0, 0.2276, 0.25], ["Pd", "8f", 0, 0.4332, 0.0475], ["Ga", "8f", 0, 0.305, 0.5603]], "relaxed_in": "r²SCAN", "starting_structure": "a calculated one from the Alexandria database"}, "ground_state": {"method": "r²SCAN", "program": "dft", "energy_above_hull_meV_per_atom": 26, "magnetic_order": "none"}, "notes_on_the_results": {"notes": ["The free electrons' plasma energy is 2.91 eV (3.4 along a, 2.4 along b and 2.8 along c). The plasmon is given for light polarised along a, where the crystal conducts best. That polarisation's ε₁ first rises through zero at 2.34 eV, but with an ε₂ of 11 that is too damped to count as a plasmon. The lowest zero that is sharp, or has little loss, is the plasmon at 12.55 eV.", "For light polarised along a, the ε₂ of the transitions between bands is already over 1 at 0.3 eV, the lowest energy that is looked at, so no onset is given. A clear window, in which it stays under 1 just above the plasmon, is looked for only where the plasmon lies under 5 eV.", "At 633 nm, depending on the polarisation, it reflects 52% along a, 50% along b and 54% along c, a contrast of 4 points.", "The absorption of a small sphere of it in water has no strong, clear peak between 0.5 and 5 eV, but rises to 74 μm² per μm³ by 5 eV. The sphere's plasmon needs ε₁ near −3.5 and a small ε₂.", "From 2.59 eV to 3.47 eV, ε₁ is negative for one polarisation and positive for another, and that is the widest of several such stretches. But to count as hyperbolic it has to be larger in size than ε₂ in both, and no such range is 0.05 eV wide. Within that stretch it comes nearest at 3.03 eV, where ε is 2.8 + 14i along a, −3.2 + 15i along b and −1.6 + 13i along c."]}, "run_times": {"this_property": ["r²SCAN single point with independent-particle optics (14 atoms, 200 k-points, 100-point k-mesh for the optics, 267 bands, k·p interpolation between the k-points): 2.9 min on 4 vCPUs (AMD EPYC)."]}}